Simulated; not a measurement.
{"formula": "NdSmO2Cl2", "space_group": "P4mm", "property": "refractive index and optical absorption", "method": {"name": "r²SCAN by independent particles, moved to HSE06's gap, without excitons, local fields, phonons or spin–orbit coupling", "program": "our DFT code", "known_error": "We have no test with 4f electrons held in the core, and in our tests on 54 other crystals with direct gaps over 1.2 eV, it missed the refractive index measured below the gap by 3% on average."}, "notes": ["The 4f electrons of Nd and Sm are held in the core, so every transition from or to them is missing, and the real crystal can absorb light below these onsets.", "The onsets share the error of HSE06's gap. In our tests on 19 crystals other than halides to which it gave over 6 eV, HSE06 missed the measured gap, mostly an edge of absorption, by 0.65 eV on average, and was usually too narrow.", "The remaining notes are on the crystal's structure and ground state.", "Nd and Sm are calculated as trivalent, with their 4f electrons held in the core, so those moments and levels are left out. Their PAW files are pslibrary's, regenerated with an added f projector that was set by agreement with VASP.", "Sm's empty 4f level may really lie below the conduction band, and narrow the gap.", "The gap in r²SCAN is usually too narrow, unless a real 4f level lies inside it."], "structure": {"cell": {"a": 4.018, "c": 6.775}, "sites": [["Nd", "1a", 0, 0, 0], ["Sm", "1b", 0.5, 0.5, 0.3457], ["O", "2c", 0.5, 0, 0.1775], ["Cl", "1a", 0, 0, 0.5451], ["Cl", "1b", 0.5, 0.5, 0.8019]], "relaxed_in": "r²SCAN", "starting_structure": "a calculated one from the Open Quantum Materials Database"}, "values": {"refractive_index_at_long_wavelengths": 1.99, "electronic_permittivity": 3.94, "refractive_index_at_589_nm": 2.02, "refractive_index_at_589_nm_by_polarisation": {"across c": 2.03, "along c": 1.99}, "birefringence_at_long_wavelengths": 0.04, "birefringence_at_589_nm": 0.042, "abbe_number": 43, "onset_of_direct_absorption_at_1_per_μm_eV": 6.72, "onset_above_band_gap_eV": 0.6, "onset_of_direct_absorption_at_10_per_μm_eV": 6.96, "direct_absorption_at_589_nm_per_μm": 0, "efficiency_of_an_ideal_solar_cell_0.5_μm_thick_by_direct_absorption_percent": 0.0}, "ground_state": {"method": "r²SCAN", "program": "our DFT code", "energy_above_hull_meV_per_atom": 2, "magnetic_order_without_4f_moments": "none"}, "notes_on_the_results": {"notes": ["Every transition is moved up by 0.87 eV, which makes the least direct gap 6.12 eV, as in HSE06. That is also its band gap.", "The transition across r²SCAN's least direct gap, at Γ, is forbidden or nearly so: its Kane energy 2|p|²/m is under 0.01 eV. The first transition at that point whose mean Kane energy is 1 eV or more lies 1.39 eV higher.", "Direct absorption that is under 1 per μm, but can still matter in a thick piece, begins at the least direct gap of 6.12 eV.", "Some polarisation reaches 1 per μm at 6.70 eV, and at 6.92 eV all of them do, a spread of 0.22 eV. By axis, it is first reached at 6.70 eV across c and 6.92 eV along c.", "Up to 13 eV, the mean ε₂, smoothed by 0.1 eV, has a peak of 9.3 at 9.0 eV."]}, "run_times": {"this_property": ["Our DFT code, HSE06 single point with band energies (6 atoms, 75 k-points, bands at 7 k-points): 38 s on 16 vCPUs (Intel Xeon).", "Our DFT code, r²SCAN single point with independent-particle optics (6 atoms, 150 k-points, 75-point k-mesh for the optics, 57 bands, k·p interpolation between the k-points): 28 s on 4 vCPUs (Intel Xeon).", "Our DFT code, r²SCAN single point with independent-particle optics (6 atoms, 150 k-points, 1 k-point for the optics, 24 empty bands): 8 s on 4 vCPUs (Intel Xeon).", "Together these used 13 vCPU-minutes."]}}